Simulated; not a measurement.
{"formula": "Cu2C2N3H2Cl2", "space_group": "Imma", "property": "magnetic moments under pressure", "method": {"name": "r²SCAN, from cells of slightly less and more volume with the shape and atoms relaxed, at 0 K", "program": "dft", "known_error": "In our tests of r²SCAN on three strongly magnetic metals, the net moment's fall with pressure was within 12% of the measured one in two of them, but three times too small in YFe₂, and in 29 crystals whose d ln m/d ln V was 1 or more, another meta-GGA found no magnetic order in half, and typically differed by a factor of two in the rest."}, "notes": ["The remaining notes are on the crystal's structure and ground state.", "r²SCAN binds monovalent Cu in halides too weakly against divalent Cu and the metal, by 0.3 to 0.5 eV for each Cu atom in our tests against measurement. So it makes the real CuCl, CuBr and CuI unstable, and halides with less Cu too stable.", "Without a U, r²SCAN can turn an insulating salt or complex with moments into a metal.", "r²SCAN can give a metal moments that are too large, or that the real one lacks, and can choose the wrong order."], "caution": "Some of these results are doubtful; see the notes after them.", "values": {"log_moment_slope_with_log_volume": 0.0, "hydrostatic_bulk_modulus_GPa": 34.7}, "structure": {"cell": {"a": 6.732, "b": 7.097, "c": 12.119}, "sites": [["Cu", "4c", 0.25, 0.25, 0.25], ["Cu", "4e", 0, 0.25, 0.7174], ["C", "8i", 0.1574, 0.25, 0.4898], ["N", "4e", 0, 0.25, 0.5586], ["N", "8i", 0.1011, 0.25, 0.3854], ["H", "8i", 0.19, 0.25, 0.9839], ["Cl", "8h", 0, 0.0035, 0.1738]], "relaxed_in": "r²SCAN", "starting_structure": "a measured one from the Crystallography Open Database"}, "ground_state": {"method": "r²SCAN", "program": "dft", "energy_above_hull_meV_per_atom": 150, "magnetic_order": "ferromagnetic", "kind_of_order_is_decided_in_this_method": false}, "notes_on_the_results": {"notes": ["With 2% less and more volume (steps of 0.02 in ln V), and the shape and atoms relaxed, in the same magnetic order, the pressure changes by +0.73 and −0.66 GPa, which is a bulk modulus of 34.7 GPa. Each 1% of volume changes a by 0.33%, b by 0.47% and c by 0.20%.", "The integral of the spin density's size, which is 0.10 μB per atom, changes by 0.00% when squeezed and by −0.01% when stretched, so d ln m/d ln V is 0.00. The net moment doesn't change.", "Its elastic constants didn't settle whether the structure is mechanically stable, and these results are for it with its symmetry kept.", "The remaining notes are on the crystal's structure and ground state.", "The magnetic order is undecided, since the lowest states are too close to rank with confidence."]}, "run_times": {"this_property": ["r²SCAN relaxation in a fixed cell, 6 runs (22 atoms, 300 k-points, spin-polarised): from 24 s (1 step) to 65 s (6 steps) on 16 vCPUs (AMD EPYC), summing to 4.4 min."]}}